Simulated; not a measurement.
{"formula": "La2Pd4Ga3Sn", "space_group": "P-4m2", "property": "Bader charges", "method": {"name": "r²SCAN, with Bader's analysis of the density", "program": "our DFT code", "known_error": "In our tests on over 100 crystals, our DFT code's and VASP's mean charges of an element differed by 0.01 e in the median, and by about 0.3 e at most, in perchlorates, where our DFT code's match a calculation with all the electrons."}, "notes": ["Sites are numbered by element in the order of the structure's list, and are given only where an element's atoms differ by 0.05 e or more.", "A Bader charge is not an oxidation state: in a salt it's usually smaller, and in an alloy it also counts how the atoms share the space.", "Our own script averages the atoms' charges, and gives any maximum of the density on a bond between two like atoms of a non-metal or metalloid to those atoms.", "Electrons between the atoms, as in an electride, count as an atom's unless the density has a maximum there.", "The values leave out spin–orbit coupling."], "structure": {"cell": {"a": 4.482, "c": 10.142}, "sites": [["La", "2g", 0, 0.5, 0.2434], ["Pd", "1a", 0, 0, 0], ["Pd", "1b", 0.5, 0.5, 0], ["Pd", "2g", 0, 0.5, 0.6391], ["Ga", "1c", 0.5, 0.5, 0.5], ["Ga", "2g", 0, 0.5, 0.8837], ["Sn", "1d", 0, 0, 0.5]], "relaxed_in": "r²SCAN", "starting_structure": "a calculated one from the Alexandria database"}, "values": {"mean_charges_e": {"La": 1.61, "Pd": -0.95, "Ga": 0.16, "Sn": 0.12}, "charges_of_unlike_sites_e": {"Pd1": -0.81, "Pd2": -0.81, "Pd3": -1.09, "Ga1": 0.1, "Ga2": 0.18}, "mean_basin_volumes_Å3": {"La": 22.4, "Pd": 22.1, "Ga": 16.4, "Sn": 21.5}}, "ground_state": {"method": "r²SCAN", "program": "our DFT code", "energy_above_hull_meV_per_atom": 9, "magnetic_order": "none"}, "run_times": {"this_property": ["Our DFT code, r²SCAN single point with Bader charges (10 atoms, 432 k-points): 50 s on 4 vCPUs (AMD EPYC)."]}}